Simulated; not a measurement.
{"formula": "TiRu", "space_group": "Pm-3m", "property": "relaxed structure and ground state", "method": {"name": "revPBE", "program": "dft", "in_general": "The crystal is relaxed with density functional theory in a plane-wave PAW code, using revPBE, a GGA functional, with spin. DFT starts from a learned potential's guess (PET-MAD or PET-OMat) where that lies near the starting structure, and from the starting structure too where the guess goes far. A few collinear magnetic orders are tried wherever a moment survives, and the relaxation keeps the starting symmetry unless such an order lowers it. All this is at 0 K, for perfectly ordered crystals, without zero-point energy, spin–orbit coupling, a Hubbard U or long-range dispersion forces."}, "values": {"volume_Å3_per_atom": 14.83, "density_g_per_cm3": 8.34, "formation_energy_eV_per_atom": -0.744, "band_gap_eV": 0.0, "magnetic_order": "none"}, "structure": {"cell": {"a": 3.096}, "sites": [["Ti", "1a", 0, 0, 0], ["Ru", "1b", 0.5, 0.5, 0.5]], "relaxed_in": "revPBE", "starting_structure": "a measured one from the Crystallography Open Database", "before_relaxation": {"space_group": "Pm-3m", "cell": {"a": 3.07}, "sites": [["Ti", "1a", 0, 0, 0], ["Ru", "1b", 0.5, 0.5, 0.5]]}}, "measured": ["Measured at an unlisted temperature: a = 3.070 Å (Russian Metallurgy, page 155, 1973; COD 1537946). The relaxed volume is 2.6% larger."], "notes_on_the_results": {"notes": ["Relaxed TiRu: space group Pm-3m, 2 atoms in the primitive cell, 14.83 Å³ per atom, 8.34 g/cm³", "Neighbours: Ti has 8 Ru at 2.68 Å and 6 Ti at 3.10 Å. Ru has 8 Ti at 2.68 Å and 6 Ru at 3.10 Å.", "Formation energy: −0.744 eV per atom, from hcp Ti (space group P6_3/mmc) and hcp Ru (space group P6_3/mmc).", "Magnetism: no moments. No lower state came from starting with parallel spins.", "Band gap (revPBE): none, so it is a metal. Its electrons could fill whole bands, but these overlap the next by at least 1.57 eV. The density of states at the Fermi level, averaged over about 0.1 eV, is 0.26 per eV per atom."]}, "run_times": {"this_calculation": ["revPBE single point, 4 runs (2 atoms): from 2 s (500 k-points, spin-polarised) to 3 s (2,048 k-points, spin-polarised, light settings) on 4 vCPUs, summing to 10 s.", "revPBE relaxation, 2 runs (2 atoms): 5 s (3,456 k-points, 5 steps) and 5 s (6,750 k-points, 4 steps) on 4 vCPUs (Intel Xeon).", "revPBE single point with band energies (2 atoms, 1,458 k-points, bands at 231 k-points): 3 s on 4 vCPUs (Intel Xeon).", "Together these used 92 vCPU-seconds."]}}